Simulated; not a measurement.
{"formula": "La6Pd2Au", "space_group": "Immm", "property": "relaxed structure and formation energy", "method": {"name": "r²SCAN", "program": "dft", "known_error": "On alloys and other crystals with few anions or none in our tests, it missed measured formation enthalpies by 0.05 eV per atom and volumes by 1.5% on average. Its competing phases and elements may have used any of our builds. Put on one zero, their energies agreed within 0.13 meV per atom in nine of ten, but about one magnetic run in fifty ended in another state."}, "notes": ["The values with spin–orbit coupling rest on a further run, with no atom moved. All the others leave it out.", "The hull is built from a list of measured and predicted phases of these elements, in the same method. Most of those were relaxed by a learned potential and then loosely by DFT, which in a few left the potential's cell as it was.", "In our tests the cohesive energies of 22 transition metals missed by 0.4 eV per atom on average, and a compound carries its elements' errors in proportion.", "The states at the Fermi level are averaged over about 0.1 eV.", "A label such as La1 counts that element's sites, in the structure's order.", "The formation energy is relative to double hcp La, fcc Pd (ferromagnetic in r²SCAN, unlike the real metal; the moments lower that metal by about 10 meV per Pd atom) and fcc Au.", "Our list of phases has no other structure of this formula, so none was compared."], "values": {"formation_energy_eV_per_atom": -0.556, "energy_above_hull_meV_per_atom": 45, "cohesive_energy_eV_per_atom": 4.47, "band_gap_eV": 0.0, "states_at_fermi_level_per_eV_per_atom": 0.93, "unenhanced_sommerfeld_coefficient_mJ_per_K2_per_mol_of_atoms": 2.18, "density_g_per_cm3": 7.65, "volume_Å3_per_atom": 29.98, "magnetic_order": "none", "formation_energy_with_spin_orbit_eV_per_atom": -0.56, "band_gap_with_spin_orbit_eV": 0.0, "states_at_fermi_level_with_spin_orbit_per_eV_per_atom": 0.94, "dimensions_of_bonding": 3, "is_polar": false, "nearest_neighbours_Å": {"Pd–Pd": 2.85, "La–Pd": 2.87, "La–Au": 3.19}, "neighbours": {"La1": "2 Pd at 3.02 and 3.53 Å, 2 Au at 3.19 and 3.38 Å and 9 La at 3.67 to 3.88 Å", "La2": "3 Pd (1 at 2.87 and 2 at 3.09 Å), 1 Au at 3.44 Å and 10 La at 3.54 to 3.96 Å", "La3": "3 Pd (2 at 3.12 and 1 at 3.30 Å), 2 Au at 3.30 and 4.01 Å and 9 La at 3.58 to 3.96 Å", "Pd1": "8 La (2 at 3.02, 4 at 3.09 and 2 at 3.30 Å), 1 Pd at 3.23 Å and 1 Au at 3.59 Å", "Pd2": "1 Pd at 2.85 Å and 8 La (2 at 2.87, 4 at 3.12 and 2 at 3.53 Å)", "Au1": "12 La (4 at 3.38, 4 at 3.44 and 4 at 4.01 Å) [icosahedron]", "Au2": "8 La (4 at 3.19 and 4 at 3.30 Å) and 2 Pd at 3.59 Å"}, "lowest_mixture_of_other_formulas": [{"formula": "La7Pd3", "space_group": "P6_3mc", "share_of_atoms": 0.556, "formation_energy_eV_per_atom": -0.534, "structure_is_from": "the Materials Project"}, {"formula": "La2Au", "space_group": "Pnma", "share_of_atoms": 0.333, "formation_energy_eV_per_atom": -0.632, "structure_is_from": "the Materials Project"}, {"formula": "LaPd", "space_group": "Cmcm", "share_of_atoms": 0.111, "formation_energy_eV_per_atom": -0.844, "structure_is_from": "the Materials Project"}], "energy_above_that_mixture_meV_per_atom": 45}, "structure": {"cell": {"a": 9.784, "b": 10.404, "c": 10.602}, "sites": [["La", "8l", 0, 0.3134, 0.2387], ["La", "8m", 0.1988, 0, 0.1668], ["La", "8n", 0.2835, 0.3278, 0], ["Pd", "4g", 0, 0.1553, 0], ["Pd", "4i", 0, 0, 0.3658], ["Au", "2b", 0, 0.5, 0.5], ["Au", "2d", 0.5, 0, 0.5]], "relaxed_in": "r²SCAN", "before_relaxation": {"source": "a calculated one from the Alexandria database", "space_group": "Immm", "cell": {"a": 9.788, "b": 10.333, "c": 10.667}, "sites": [["La", "8l", 0, 0.312, 0.2401], ["La", "8m", 0.2009, 0, 0.1677], ["La", "8n", 0.2818, 0.3268, 0], ["Pd", "4g", 0, 0.1535, 0], ["Pd", "4i", 0, 0, 0.3664], ["Au", "2b", 0, 0.5, 0.5], ["Au", "2d", 0.5, 0, 0.5]]}}, "notes_on_the_results": {"notes": ["DFT reaches this structure both by itself and after a learned potential has taken the relaxation's first steps. No distortion of lower symmetry was looked for, except any that an order of spins or orbitals brings, so the crystal may be unstable against one.", "No lower state came from starting with parallel or opposed spins."]}, "run_times": {"relaxation_and_ground_state": ["The learned potential PET-MAD, first guess at the structure, which DFT may not use (18 atoms): 13 s on 4 vCPUs (Intel Xeon).", "r²SCAN single point, 3 runs (18 atoms): from 45 s (72 k-points, light settings) to 1.8 min (3×3×3 k-mesh, spin-polarised) on 4 vCPUs (Intel Xeon), summing to 4.3 min.", "r²SCAN single point, 19 runs: from 13 s to 1.9 min (both of those: 18 atoms, 72 k-points, spin-polarised, light settings) on 16 vCPUs, summing to 15 min.", "r²SCAN relaxation, 2 runs (18 atoms): 18 s (3×3×3 k-mesh, 4 steps) and 42 s (72 k-points, 8 steps) on 16 vCPUs (Intel Xeon).", "r²SCAN single point with band energies (18 atoms, 96 k-points, bands at 107 k-points): 79 s on 16 vCPUs (Intel Xeon).", "r²SCAN single point with density of states (18 atoms, 32 k-points, 256-point k-mesh for the density of states): 35 s on 16 vCPUs (Intel Xeon).", "r²SCAN+SOC single point with density of states (18 atoms, 32 k-points, 256-point k-mesh for the density of states): 85 s on 16 vCPUs (Intel Xeon).", "Together these used 5.4 vCPU-hours."]}}